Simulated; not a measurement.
{"formula": "CaMgSi", "space_group": "Pnma", "property": "point defect", "of": {"defect": "P on Si's site"}, "method": {"name": "HSE06 supercell at one k-point, with the atoms held where r²SCAN left them after a search in PBEsol, and corrected for its size", "program": "VASP 6.6.1, with our DFT code for the band gap and the permittivities, and pydefect 0.10.1 for the correction", "known_error": "Twenty donors' levels were 0.13 eV from measured ones on average, but the eight deeper than 0.1 eV were 0.3 off and the worst 1.2."}, "notes": ["Charges from +1 to −1 were calculated, in a supercell of 48 atoms whose images lie 11.1 Å apart. There, at one mean-value k-point, away from Γ, VASP relaxed eight defect structures with PBEsol, and then, with r²SCAN, the best at each charge that the defect held. A relaxation stops, often at its first step in the second functional, once it is predicted to gain under 4 meV more in the first or 8 meV in the second, and that gain is counted. One that runs out of steps may have up to 50 meV left. The size correction (after Kumagai and Oba) uses a static permittivity of 24 to 28 by axis, from our DFT code's perturbation theory with r²SCAN. That functional gives this crystal a direct gap of only 0.18 eV, so the permittivity is a rough one, from a coarse k-mesh that avoids the points of high symmetry.", "Only the nearest neighbours are listed, so longer bonds may be left out.", "A shallow level's depth isn't the hybrid's own, since the model takes its mass and permittivity from the study in r²SCAN."], "caution": "Some of these results are doubtful; see the notes after them.", "structure": {"cell": {"a": 7.473, "b": 4.426, "c": 8.272}, "sites": [["Ca", "4c", 0.0189, 0.25, 0.1811], ["Mg", "4c", 0.1435, 0.25, 0.5639], ["Si", "4c", 0.271, 0.25, 0.8861]], "relaxed_in": "r²SCAN", "starting_structure": "a measured one from the Crystallography Open Database"}, "values": {"host_band_gap_eV": 0.29, "stable_charges": [1, 0], "transition_levels": [{"charges": "+1/0", "above_valence_band_eV": 0.28, "below_conduction_band_eV": 0.01, "kind": "shallow donor"}]}, "ground_state": {"method": "r²SCAN", "program": "our DFT code", "energy_above_hull_meV_per_atom": 0, "magnetic_order": "none"}, "notes_on_the_results": {"notes": ["VASP then ran HSE06 on two of the defect's structures and on the perfect cell, with the atoms held. Those are the states that were stable in r²SCAN or might become so, and the hybrid hasn't tested any other charge. The valence-band top is the perfect cell's highest level, moved by r²SCAN's step from its k-point to the true top, and the gap of 0.3 eV is HSE06's by our DFT code.", "As the Fermi level rises through the gap, the defect's charge goes from +1 to 0. (+1/0) is shallow: no deeper state of its electron was found, and a hydrogen-like model with a calculated band mass of 0.61 free-electron masses binds it by roughly 0.012 eV. No negative state was found to be stable in the gap.", "Counting from the valence-band top, the study from r²SCAN's energies, in the same gap, has (+1/0) shallow, about 0.012 eV from the conduction-band bottom by a hydrogen-like model.", "At a charge of +1, it has 4 Mg at 2.73 to 2.83 Å and 5 Ca at 3.07 to 3.22 Å, where Si had 4 Mg at 2.73 to 2.83 Å and 5 Ca at 3.08 to 3.20 Å.", "In HSE06 some of the charge is in a band at a charge of 0, so that state is left out.", "At a charge of −1 the extra electrons spread widely from each of the search's usual starting structures that settled in PBEsol, whose conduction band lies too low. So four distorted starting structures were relaxed again at a k-point where that band lies 0.28 eV higher. None gave a settled structure with those electrons localised in the gap. A DX centre isn't ruled out.", "These further numbers aren't settled. A state at a charge of 0 isn't counted, since some of the charge is in a band. If it is counted, then by HSE06's own states, at +1 and 0, (+1/0) lies 0.08 eV inside the conduction band. The energy of so spread an electron depends on the cell. At its one k-point, the perfect crystal's lowest empty level lies 0.30 eV above the conduction-band bottom, and the electron gains up to 0.12 eV by exchange with itself.", "The remaining notes are on the crystal's structure and ground state.", "Learned potentials relaxed some other structures of this formula and put them higher, and DFT didn't calculate them, so one may still be lower.", "In r²SCAN, a gap as narrow as this crystal's is often half the real one, or less."]}, "run_times": {"this_property": ["Our DFT code, r²SCAN single point (12 atoms, 45 k-points): 5 s on 4 vCPUs (AMD EPYC).", "Our DFT code, HSE06 single point with band energies, 3 runs (12 atoms, 54 k-points): from 68 s (bands at 2 k-points) to 87 s (bands at 4 k-points) on 16 vCPUs (AMD EPYC), summing to 3.8 min.", "Our DFT code, r²SCAN single point with band energies (12 atoms, 72 k-points, bands at 4 k-points): 8 s on 4 vCPUs (AMD EPYC).", "Our DFT code, r²SCAN DFPT permittivity and Born charges with their ground state (12 atoms, 45 k-points): 84 s on 16 vCPUs (AMD EPYC).", "Our DFT code, r²SCAN DFPT Γ-point phonons with their ground state (12 atoms, 45 k-points): 5.2 min on 16 vCPUs (AMD EPYC).", "pydefect, finite-size charge corrections, 8 runs: 2 to 3 s each on 4 vCPUs (AMD EPYC), summing to 19 s.", "Its runs, timed or not, include those on the perfect crystal, and the semilocal search for the defect's structures."]}}